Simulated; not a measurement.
{"formula": "W3Mo", "space_group": "Immm", "property": "surface energy and work function", "of": {"face": "(1 0 1)", "terminations": ["W, with W at 0.75 Å and Mo at 1.49 Å beneath it as cut", "W, with Mo at 0.75 Å beneath it as cut"]}, "method": {"name": "r²SCAN on a slab", "program": "dft", "known_error": "In our r²SCAN tests, work functions were 0.2 eV too low on average and up to 0.7 (37 faces of 16 crystals), and five elements' mean surface energies within 21% of measurement; compounds' are untested."}, "notes": ["The surface stress is rough: in our test on one face of a metal, it went from 0.8 to 1.9 N/m with the mesh and the thickness.", "The cut breaks 42.4 W–W (2.74 to 3.16 Å), 18.8 W–Mo (2.74 Å) and 4.7 Mo–Mo (3.16 Å) bonds per nm², for the two new faces together.", "The slab's two sides differ, so its energy and stress are their means, and any pair of numbers is in the order of the terminations.", "The slab is bare and stoichiometric. A learned potential (PET-OMat) chose its cut and starting positions, from which r²SCAN relaxed it, with its middle held. A reconstruction may have been missed, and no other thickness was tried.", "The values leave out spin–orbit coupling."], "values": {"mean_surface_energy_J_per_m2": 3.91, "work_function_eV": [4.04, 3.92], "mean_tensile_surface_stress_averaged_over_directions_N_per_m": 3.5, "outer_atoms_move_out_from_slab_middle_A": [{"W": -0.21}, {"W": -0.21}]}, "structure": {"cell": {"a": 3.164, "b": 4.476, "c": 8.95}, "sites": [["W", "2a", 0, 0, 0], ["W", "4j", 0.5, 0, 0.2501], ["Mo", "2c", 0.5, 0.5, 0]], "relaxed_in": "r²SCAN", "starting_structure": "a calculated one from the Alexandria database", "slab": {"atoms": 20, "thickness_A": 14.9, "surface_cell": {"a": 4.48, "b": 5.25, "gamma": 115.2}}}, "ground_state": {"method": "r²SCAN", "program": "dft", "energy_above_hull_meV_per_atom": 2, "magnetic_order": "none"}, "notes_on_the_results": {"notes": ["Another cut of this face gives 3.86 J/m², as the mean of its two sides.", "Another cut of this face gives 3.92 J/m²."]}, "run_times": {"this_property": ["The learned potential PET-OMat, first guess at the structure, which DFT may not use (4 atoms): 10 s on 4 vCPUs (Intel Xeon).", "The learned potential PET-OMat, screening and relaxations of candidate slabs, 4 runs (at most 112 atoms): from 25 s (1 face) to 84 s (13 faces) on 16 vCPUs (AMD EPYC), summing to 2.7 min.", "r²SCAN relaxation in a fixed cell, 6 runs (cell with vacuum): from 16 s (12 atoms, 108 k-points, 4 steps) to 70 s (16 atoms, 84 k-points, 5 steps) on 16 vCPUs, summing to 4.1 min.", "r²SCAN single point, 8 runs: from 10 s (12 atoms, 234 k-points, cell with vacuum) to 1.7 min (40 atoms, 77 k-points, cell with vacuum) on 16 vCPUs, summing to 7.4 min.", "r²SCAN single point, 3 runs (4 atoms): from 32 s (3,718 k-points) to 87 s (3,510 k-points) on 4 vCPUs (Intel Xeon), summing to 2.8 min.", "Together these used 4.0 vCPU-hours.", "These runs were for 6 cuts of its faces together."]}}